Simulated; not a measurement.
{"formula": "Rb2PtPo2", "space_group": "Immm", "property": "relaxed structure and formation energy", "method": {"name": "r²SCAN+rVV10", "program": "our DFT code", "known_error": "On compounds with a large volume per atom in our tests, it missed measured formation enthalpies by 0.06 eV per atom and volumes by 1.7% on average."}, "notes": ["A learned potential took the relaxation's first steps, and DFT finished it. No distortion of lower symmetry was looked for, except any that an order of spins or orbitals brings, so the crystal may be unstable against one.", "The values with spin–orbit coupling rest on a further run, with no atom moved. All the others leave it out. In our tests on six compounds, our DFT code and VASP differed by 0.01 eV per atom on average in the coupling's effect on the formation energy.", "The hull is built from a list of measured and predicted phases of these elements, in the same method. Most of those were relaxed by a learned potential and then loosely by DFT, which in a few left the potential's cell as it was.", "In our tests the cohesive energies of 22 transition metals missed by 0.4 eV per atom on average, and a compound carries its elements' errors in proportion.", "Without spin–orbit coupling, which lowers free atoms of Tl, Pb, Bi and Po, the cohesive energy is too high.", "The density takes Po's mass number as 209.", "The formation energy is relative to bcc Rb, fcc Pt and simple cubic Po.", "Our list of phases has no other structure of this formula, so none was compared.", "Nearly all the compounds of Po from which the hull is built are copies of like elements' compounds, so a missing competing phase is likelier than usual.", "Polonium has no stable isotope, so this crystal is radioactive.", "Its two gaps alone don't show whether spin–orbit coupling has inverted the bands.", "Without spin–orbit coupling, the gap in r²SCAN+rVV10 of a compound of Pb, Bi or Po can be far wider than the real one, as it is in PbTe and Bi₂Te₃.", "With spin–orbit coupling a gap in r²SCAN+rVV10 is usually too narrow, unless the bands are inverted, so it needn't be nearer the real one than the gap without."], "structure": {"cell": {"a": 4.091, "b": 8.19, "c": 10.916}, "sites": [["Rb", "4i", 0, 0, 0.2906], ["Pt", "2b", 0, 0.5, 0.5], ["Po", "4g", 0, 0.2231, 0]], "relaxed_in": "r²SCAN+rVV10", "before_relaxation": {"source": "a guess, made by putting other elements into another crystal's structure, with its cell estimated from like compounds, by learned potentials and a fit to DFT's volumes", "space_group": "Immm", "cell": {"a": 4.116, "b": 8.327, "c": 10.999}, "sites": [["Rb", "4i", 0, 0, 0.2929], ["Pt", "2b", 0, 0.5, 0.5], ["Po", "4g", 0, 0.2228, 0]]}}, "values": {"formation_energy_eV_per_atom": -0.749, "energy_above_hull_meV_per_atom": 0, "cohesive_energy_eV_per_atom": 3.28, "band_gap_eV": 0.81, "gap_is_direct": false, "least_direct_gap_eV": 1.3, "density_g_per_cm3": 7.12, "volume_Å3_per_atom": 36.58, "magnetic_order": "none", "formation_energy_with_spin_orbit_eV_per_atom": -0.653, "band_gap_with_spin_orbit_eV": 0.24, "least_direct_gap_with_spin_orbit_eV": 0.96, "dimensions_of_bonding": 3, "is_polar": false, "nearest_neighbours_Å": {"Pt–Po": 2.74, "Rb–Po": 3.66}, "neighbours": {"Rb": "6 Po (2 at 3.66 and 4 at 3.81 Å), 2 Pt at 3.77 Å and 7 Rb (2 at 4.09, 1 at 4.57 and 4 at 4.66 Å)", "Pt": "4 Po at 2.74 Å and 4 Rb at 3.77 Å", "Po": "2 Pt at 2.74 Å (96° apart), 1 Po at 3.65 Å and 6 Rb (2 at 3.66 and 4 at 3.81 Å)"}, "lowest_mixture_of_other_formulas": [{"formula": "Rb5Po3", "space_group": "I4/mcm", "share_of_atoms": 0.64, "formation_energy_eV_per_atom": -1.044, "structure_is_by_analogy": true}, {"formula": "Pt3Po4", "space_group": "R-3m", "share_of_atoms": 0.28, "formation_energy_eV_per_atom": -0.264, "structure_is_by_analogy": true}, {"formula": "Pt", "share_of_atoms": 0.08}], "energy_above_that_mixture_meV_per_atom": -7}, "notes_on_the_results": {"notes": ["The relaxed crystal is itself among the listed phases, one built by analogy with a form of Rb₂PtTe₂.", "No moments survive from a start with parallel spins.", "The band gap is indirect, from Γ to a point near k = (0.27, 0.5, 0). The least direct gap lies at a point near k = (0.24, 0.5, 0). Here k is in the reciprocal axes of the conventional cell."]}, "run_times": {"relaxation_and_ground_state": ["The learned potential PET-MAD, first guess at the structure, which DFT may not use (5 atoms): 15 s on 4 vCPUs (AMD EPYC).", "Our DFT code, r²SCAN+rVV10 single point, 2 runs (5 atoms, 72 k-points): 8 s and 36 s (spin-polarised) on 4 vCPUs.", "Our DFT code, r²SCAN+rVV10 relaxation (5 atoms, 72 k-points, 17 steps): 3.2 min on 4 vCPUs (Intel Xeon).", "Our DFT code, r²SCAN+rVV10 relaxation (5 atoms, 288 k-points, 6 steps): 22 s on 16 vCPUs (Intel Xeon).", "Our DFT code, r²SCAN+rVV10 single point with band energies, 3 runs (5 atoms, 135 k-points): from 11 s (bands at 16 k-points) to 22 s (bands at 24 k-points) on 4 vCPUs, summing to 52 s.", "Our DFT code, r²SCAN+rVV10+SOC single point with band energies, 2 runs (5 atoms, 72 k-points): 27 s (bands at 13 k-points) and 2.4 min (with a search for the band edges over many further k-points) on 16 vCPUs (Intel Xeon).", "Together these used 72 vCPU-minutes."]}}